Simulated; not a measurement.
{"formula": "Na6MnBr8", "space_group": "Fm-3m", "property": "electric field gradients and quadrupole couplings", "method": {"name": "r²SCAN+U+rVV10 (U = 1.7 eV on Mn)", "program": "dft", "known_error": "In our tests on 74 crystals, none a known magnet or with a U, 83 quadrupole couplings lay typically 10% from the measured ones, but small ones can be far off, and in four salts with nearly degenerate d orbitals Fe's Mössbauer splittings were mostly 1.6 to 3 times too large."}, "notes": ["The gradients are for atoms at rest. Vzz is the tensor's principal value of largest size. A coupling is the size of eQVzz/h, for the isotope's tabulated quadrupole moment Q (Stone, IAEA, INDC(NDS)-0833, 2021). A site's number counts its element's sites in the structure's order.", "The gradients are those of the magnetic state, whose order, uneven filling of the orbitals or slight distortion can give a site a gradient or an asymmetry that the structure's symmetry forbids. Where it makes a site's atoms differ, the largest is given. An NQR line leaves out the hyperfine field of that order, which would split it.", "The remaining notes are on the crystal's structure and ground state.", "In our tests on five chlorides and bromides, the gap in r²SCAN with a U was up to 1.5 eV too narrow.", "r²SCAN+U+rVV10 can choose the wrong magnetic order, or give one to a crystal that really has none."], "structure": {"cell": {"a": 11.714}, "sites": [["Na", "24d", 0, 0.25, 0.25], ["Mn", "4a", 0, 0, 0], ["Br", "8c", 0.25, 0.25, 0.25], ["Br", "24e", 0.2329, 0, 0]], "relaxed_in": "r²SCAN+U+rVV10 (U = 1.7 eV on Mn)", "starting_structure": "a calculated one, made by putting other elements into a structure from the Materials Project or the Crystallography Open Database and relaxing it with the learned potential PET-OMat"}, "values": {"sites": {"Na": {"Vzz_1e21_V_per_m2": 0.163, "asymmetry": 0.55, "isotope": "23Na", "quadrupole_coupling_size_MHz": 0.409, "highest_NQR_line_MHz": 0.214}, "Mn": {"Vzz_1e21_V_per_m2": 0.0}, "Br1": {"Vzz_1e21_V_per_m2": 0.0}, "Br2": {"Vzz_1e21_V_per_m2": 6.84, "asymmetry": 0.0, "Vzz_axis": "along ⟨100⟩ (towards a neighbouring Mn)", "isotope": "79Br", "quadrupole_coupling_size_MHz": 51.1, "highest_NQR_line_MHz": 25.5}}}, "ground_state": {"method": "r²SCAN+U+rVV10", "program": "dft", "energy_above_hull_meV_per_atom": 3, "magnetic_order": "antiferromagnetic"}, "notes_on_the_results": {"notes": ["By Löwdin's projections, Br2's p orbital along the axis of Vzz holds 1.87 electrons, and the two across it 1.92 each on average. These counts move charge from anions to cations, so they compare only between sites with like neighbours, and to about 0.03 electron. In our tests an imbalance of under 0.2 electron followed the gradient poorly.", "The remaining notes are on the crystal's structure and ground state.", "The spins lie 8.3 Å or more apart and hardly couple, so they would be paramagnetic at all but the lowest temperatures."]}, "run_times": {"this_property": ["r²SCAN+U+rVV10 single point with electric field gradients (30 atoms, 64 k-points, spin-polarised): 21 s on 16 vCPUs (AMD EPYC).", "r²SCAN+U+rVV10 single point (30 atoms, 64 k-points, spin-polarised): 55 s on 16 vCPUs (Intel Xeon).", "Together these used 20 vCPU-minutes."]}}